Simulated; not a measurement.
{"material": "amorphous SiO₂/largely crystalline HfO₂ with an oxide layer of 75% Mg and 25% Ta", "family": "dipole layers between amorphous silica and largely crystalline hafnia", "design": {"dopant": "Mg", "codopant": "Ta", "share": 25}, "added_cations_1e14_per_cm2": {"Mg": 5.44, "Ta": 1.81}, "method": "Learned potentials made this structure. NEP89 quenched the two films, and PET-MAD relaxed them, and then, with every mass set to 25 u, melted the middle of the stack at 5000 K, held it at 3200 K for 4.5 ps, cooled it to 1400 K in 9 ps and then to 100 K, and relaxed it. r²SCAN at 500 eV (PAW, Γ point, dipole correction) then relaxed it for up to 12 steps, towards 0.12 eV/Å. Atoms tagged 0 stayed where the potentials put them, and those tagged 2 moved as one body. The undoped stacks' and crystalline oxides' values were calculated beforehand in the DFT code, with the same PAW files. A threshold shift is the vacuum step of a blank, which is the same stack with a layer of HfO₂, less this stack's.", "check_against_measurements": "This method missed its check: for six elements, differences between mean shifts were 0.32 V off, where 0.25 was allowed and predicting no change gives 0.44. That supports a large change's direction, and not its size. The other quantities are unchecked.", "limits": "There is no silicon channel, gate metal or fixed charge, and the layer was put at the interface by hand. The potentials have no explicit long-range electrostatics. PET-MAD's energies favour large dipoles more than r²SCAN's do, so it probably exaggerates differences between layers. The slab's free faces can set its gap. The melt's height is fixed by an assumed volume for each oxide, which the added thickness mostly repeats.", "note": "This is one small glass. Its step scatters from glass to glass by 0.6 to 1.2 V, depending on the layer, so only the mean of many is a prediction. A state's shares are as the DFT code divides it among the atoms, and another division would give other shares.", "zero_of_the_shifts": "The blank only adds HfO₂ to HfO₂, which should shift nothing, yet its vacuum step lies 0.26 ± 0.05 V from that of the stack with no layer, for an unknown cause. So the zero of these shifts is unsure by about that much, and those from the blank were mostly more negative than the measured ones.", "threshold_shift_of_all_cells_V": {"mean": -0.267, "standard_error": 0.081, "cells": 128, "mean_from_the_stack_with_no_layer": -0.003}, "r2SCAN": {"vacuum_step_hafnia_less_silica_eV": -0.837, "slab_gap_eV": 4.039, "highest_filled_state_shares": {"O": 0.94, "Si": 0.01, "Hf": 0.04, "Mg": 0.01, "Ta": 0.0}, "lowest_empty_state_shares": {"O": 0.4, "Si": 0.0, "Hf": 0.51, "Mg": 0.01, "Ta": 0.08}, "threshold_shift_V": -0.723, "largest_force_left_eV_per_angstrom": 0.097, "dopants": {"Mg": {"effective_coordination_number": 4.47, "oxygen_bond_angstrom": 2.038, "share_of_its_oxygens_on_Si": 0.46, "share_of_its_oxygens_on_Hf": 0.62}, "Ta": {"effective_coordination_number": 5.27, "oxygen_bond_angstrom": 1.955, "share_of_its_oxygens_on_Si": 0.25, "share_of_its_oxygens_on_Hf": 0.67}}, "Si_O_Si_bridges": 43, "oxygens_on_one_Si": 10, "O_O_bonds": 0}, "structure_from_the_learned_potentials": {"cell_angstrom": [10.5, 10.5, 29.0], "elements": "O O Si O O O O Si Si O O Si O O O Si O O Si Si Si O O Si O O O Si O O Si Si O O O O O Si Si O O O Si Si O O Si O O Si O O O O O O O O O Si O Si Si O O O O Si Si O O Si O Hf O Hf O Hf Hf O O Hf Hf O O O O Hf O O O O O O O Hf O Hf O Hf O Hf O O Hf O O Hf O O O Hf O Hf O O O O O Hf O O O Hf O O O O Hf Hf O Hf Hf Hf O O O Hf O O O O O Hf Mg O Ta O O O Mg O Mg O Mg O O Mg Mg O O O Ta", "tags": "0111010001010011100100100000110011000100101011101110101000011010111101111122111211212222112221121111121221112222222211111211121212211212222112221111111111111111111", "positions_angstrom": [[2.293, 9.936, 7.45], [8.02, 0.526, 10.049], [5.378, 7.939, 12.423], [2.398, 5.573, 11.058], [10.026, 10.475, 7.655], [10.411, 6.005, 12.33], [7.614, 9.796, 6.347], [3.198, 8.731, 6.856], [0.568, 2.601, 8.923], [3.921, 1.346, 12.68], [9.346, 1.275, 5.558], [4.205, 0.074, 11.689], [1.461, 1.271, 8.931], [9.196, 4.045, 5.69], [5.898, 3.0, 12.714], [6.544, 6.332, 10.134], [8.282, 6.729, 13.674], [6.15, 9.936, 8.502], [1.002, 10.329, 8.35], [6.875, 3.9, 11.726], [3.392, 6.002, 7.732], [3.493, 7.612, 8.009], [8.033, 4.535, 12.678], [0.441, 7.893, 6.056], [5.853, 1.203, 6.54], [0.282, 7.858, 7.697], [1.754, 5.787, 7.799], [6.083, 5.442, 6.998], [8.085, 6.418, 10.849], [5.612, 0.325, 10.976], [0.398, 6.431, 8.508], [9.341, 2.633, 6.479], [6.008, 4.962, 10.862], [3.74, 3.38, 11.068], [2.081, 8.043, 5.784], [0.166, 2.857, 7.381], [4.703, 9.292, 6.374], [2.927, 4.36, 10.061], [6.062, 10.117, 6.886], [10.09, 9.16, 5.474], [3.688, 3.853, 13.772], [6.029, 2.026, 9.001], [5.877, 6.533, 16.292], [9.2, 10.286, 6.25], [0.771, 9.495, 9.767], [1.543, 3.745, 9.516], [1.665, 9.536, 11.101], [9.614, 5.577, 7.912], [1.379, 10.303, 12.491], [4.226, 2.953, 12.557], [9.91, 2.39, 9.988], [6.267, 6.156, 8.441], [4.432, 7.113, 15.79], [4.55, 5.86, 6.531], [3.09, 10.169, 10.598], [10.116, 6.56, 5.544], [7.469, 5.895, 6.224], [5.995, 3.833, 7.002], [8.076, 2.392, 7.459], [6.462, 0.568, 9.628], [4.247, 9.219, 12.619], [9.087, 5.544, 6.335], [8.706, 1.778, 10.864], [3.85, 4.76, 8.702], [1.754, 7.981, 11.748], [6.084, 5.084, 15.611], [5.765, 7.61, 10.815], [1.12, 6.527, 11.365], [6.465, 2.39, 7.484], [7.605, 2.953, 10.705], [0.284, 6.706, 10.023], [8.744, 5.992, 12.329], [7.817, 4.578, 17.516], [6.524, 3.004, 17.382], [4.579, 0.55, 21.516], [8.071, 1.812, 23.095], [4.678, 9.278, 17.723], [1.171, 6.06, 19.386], [3.769, 3.599, 15.844], [6.317, 2.963, 23.524], [4.617, 4.01, 17.725], [7.896, 0.477, 19.389], [9.817, 4.398, 21.993], [9.685, 10.063, 19.872], [4.578, 5.8, 21.511], [9.824, 0.522, 23.469], [1.068, 0.555, 21.512], [4.573, 7.06, 23.092], [9.94, 4.861, 14.988], [2.008, 7.472, 14.814], [9.827, 8.213, 23.522], [8.074, 8.528, 21.709], [4.576, 8.527, 21.704], [0.554, 7.973, 19.397], [1.296, 9.161, 17.4], [4.572, 1.812, 23.095], [9.461, 9.11, 13.361], [4.468, 5.422, 19.155], [2.963, 6.813, 18.384], [8.97, 0.983, 16.427], [6.344, 9.686, 19.778], [1.069, 1.813, 23.094], [0.141, 0.713, 15.234], [1.068, 3.279, 21.702], [1.07, 7.063, 23.089], [5.382, 2.295, 15.808], [2.436, 5.113, 15.792], [0.614, 6.142, 15.634], [6.328, 0.522, 23.467], [4.571, 3.274, 21.7], [2.82, 5.77, 23.454], [9.824, 9.65, 21.996], [8.067, 5.806, 21.512], [2.82, 4.393, 21.99], [8.068, 3.278, 21.704], [1.063, 5.803, 21.509], [6.97, 7.709, 16.066], [8.296, 9.84, 17.67], [6.302, 4.642, 19.851], [9.759, 8.176, 17.792], [2.913, 9.575, 19.965], [2.821, 8.21, 23.52], [2.709, 4.705, 19.86], [4.485, 0.177, 19.166], [9.916, 4.868, 19.827], [6.322, 5.77, 23.468], [9.656, 7.882, 15.81], [6.321, 8.212, 23.526], [3.18, 8.241, 16.864], [6.327, 9.645, 21.998], [8.079, 0.555, 21.514], [1.129, 10.157, 19.264], [8.094, 5.464, 19.243], [6.32, 4.397, 21.995], [8.256, 1.96, 18.131], [9.819, 2.964, 23.522], [2.821, 0.521, 23.463], [8.073, 7.06, 23.096], [2.82, 2.962, 23.52], [5.716, 6.584, 17.961], [2.735, 0.812, 18.198], [1.073, 8.53, 21.698], [9.818, 5.771, 23.464], [2.824, 9.646, 21.995], [2.389, 9.033, 13.735], [0.174, 6.238, 17.595], [8.14, 8.539, 14.424], [2.343, 2.302, 15.933], [7.93, 2.584, 15.675], [5.891, 1.585, 18.795], [6.719, 1.628, 14.436], [8.996, 1.486, 12.389], [6.609, 8.464, 18.018], [8.208, 7.367, 18.745], [3.462, 6.125, 14.333], [6.614, 8.634, 13.221], [0.211, 0.895, 17.757], [10.208, 0.37, 13.297], [8.087, 4.604, 15.285], [4.67, 6.68, 13.019], [2.841, 9.934, 15.513], [7.784, 10.469, 15.074], [1.7, 0.658, 16.436]]}, "structure_after_r2SCAN": {"cell_angstrom": [10.5, 10.5, 29.0], "elements": "O O Si O O O O Si Si O O Si O O O Si O O Si Si Si O O Si O O O Si O O Si Si O O O O O Si Si O O O Si Si O O Si O O Si O O O O O O O O O Si O Si Si O O O O Si Si O O Si O Hf O Hf O Hf Hf O O Hf Hf O O O O Hf O O O O O O O Hf O Hf O Hf O Hf O O Hf O O Hf O O O Hf O Hf O O O O O Hf O O O Hf O O O O Hf Hf O Hf Hf Hf O O O Hf O O O O O Hf Mg O Ta O O O Mg O Mg O Mg O O Mg Mg O O O Ta", "tags": "0111010001010011100100100000110011000100101011101110101000011010111101111122111211212222112221121111121221112222222211111211121212211212222112221111111111111111111", "positions_angstrom": [[2.293, 9.936, 7.45], [8.033, 0.536, 9.987], [5.399, 7.913, 12.317], [2.419, 5.53, 11.063], [10.026, 10.475, 7.655], [10.442, 5.98, 12.305], [7.614, 9.796, 6.347], [3.198, 8.731, 6.856], [0.568, 2.601, 8.923], [3.914, 1.313, 12.598], [9.346, 1.275, 5.558], [4.218, 0.036, 11.632], [1.461, 1.271, 8.931], [9.196, 4.045, 5.69], [5.94, 2.911, 12.524], [6.568, 6.333, 10.098], [8.251, 6.602, 13.608], [6.15, 9.936, 8.502], [1.002, 10.329, 8.35], [6.901, 3.883, 11.604], [3.392, 6.002, 7.732], [3.493, 7.612, 8.009], [8.076, 4.453, 12.574], [0.441, 7.893, 6.056], [5.853, 1.203, 6.54], [0.282, 7.858, 7.697], [1.754, 5.787, 7.799], [6.083, 5.442, 6.998], [8.115, 6.377, 10.789], [5.643, 0.306, 10.964], [0.398, 6.431, 8.508], [9.341, 2.633, 6.479], [6.009, 4.968, 10.814], [3.754, 3.295, 10.935], [2.081, 8.043, 5.784], [0.166, 2.857, 7.381], [4.703, 9.292, 6.374], [2.922, 4.338, 10.032], [6.062, 10.117, 6.886], [10.09, 9.16, 5.474], [3.755, 3.866, 13.575], [6.029, 2.026, 9.001], [5.902, 6.411, 16.056], [9.2, 10.286, 6.25], [0.767, 9.467, 9.73], [1.519, 3.769, 9.489], [1.687, 9.516, 11.037], [9.614, 5.577, 7.912], [1.363, 10.289, 12.401], [4.27, 2.896, 12.414], [9.981, 2.339, 10.054], [6.267, 6.156, 8.441], [4.442, 6.962, 15.58], [4.55, 5.86, 6.531], [3.115, 10.136, 10.523], [10.116, 6.56, 5.544], [7.469, 5.895, 6.224], [5.995, 3.833, 7.002], [8.076, 2.392, 7.459], [6.468, 0.566, 9.61], [4.264, 9.179, 12.54], [9.087, 5.544, 6.335], [8.683, 1.786, 10.817], [3.85, 4.76, 8.702], [1.807, 7.964, 11.685], [6.112, 4.964, 15.37], [5.804, 7.635, 10.709], [1.154, 6.506, 11.351], [6.465, 2.39, 7.484], [7.67, 3.017, 10.535], [0.311, 6.7, 10.019], [8.772, 5.929, 12.26], [7.859, 4.482, 17.221], [6.566, 2.905, 17.096], [4.574, 0.398, 21.198], [8.066, 1.66, 22.777], [4.675, 9.126, 17.448], [1.166, 5.89, 19.082], [3.801, 3.475, 15.62], [6.312, 2.811, 23.206], [4.635, 3.855, 17.471], [7.872, 0.356, 19.085], [9.813, 4.245, 21.674], [9.687, 9.87, 19.531], [4.574, 5.647, 21.192], [9.82, 0.369, 23.151], [1.063, 0.403, 21.193], [4.568, 6.907, 22.774], [9.992, 4.669, 14.749], [2.033, 7.34, 14.622], [9.822, 8.06, 23.204], [8.07, 8.376, 21.39], [4.571, 8.374, 21.385], [0.589, 7.791, 19.12], [1.285, 9.082, 17.151], [4.567, 1.66, 22.777], [9.459, 8.947, 13.045], [4.47, 5.276, 18.892], [2.978, 6.655, 18.124], [9.031, 0.925, 16.215], [6.339, 9.54, 19.483], [1.064, 1.66, 22.776], [0.166, 0.586, 15.002], [1.063, 3.127, 21.384], [1.066, 6.91, 22.77], [5.443, 2.208, 15.496], [2.427, 4.964, 15.594], [0.621, 5.985, 15.388], [6.323, 0.369, 23.148], [4.566, 3.121, 21.382], [2.816, 5.618, 23.136], [9.819, 9.497, 21.677], [8.062, 5.653, 21.193], [2.815, 4.24, 21.672], [8.064, 3.126, 21.386], [1.058, 5.651, 21.19], [6.977, 7.607, 15.849], [8.307, 9.763, 17.385], [6.32, 4.462, 19.541], [9.778, 8.071, 17.578], [2.909, 9.452, 19.649], [2.817, 8.057, 23.202], [2.709, 4.529, 19.555], [4.489, 0.04, 18.859], [9.901, 4.715, 19.528], [6.317, 5.618, 23.15], [9.686, 7.812, 15.572], [6.317, 8.059, 23.207], [3.161, 8.082, 16.619], [6.322, 9.493, 21.68], [8.074, 0.402, 21.195], [1.137, 10.102, 18.992], [8.09, 5.35, 18.953], [6.315, 4.244, 21.676], [8.294, 1.885, 17.908], [9.814, 2.811, 23.204], [2.817, 0.368, 23.144], [8.068, 6.907, 22.778], [2.816, 2.809, 23.202], [5.752, 6.43, 17.725], [2.772, 0.733, 17.915], [1.069, 8.377, 21.38], [9.813, 5.619, 23.146], [2.82, 9.493, 21.677], [2.39, 8.926, 13.584], [0.133, 6.106, 17.32], [8.207, 8.473, 14.254], [2.415, 2.141, 15.572], [7.987, 2.499, 15.437], [5.93, 1.406, 18.455], [6.863, 1.55, 14.123], [8.816, 1.461, 12.37], [6.61, 8.337, 17.762], [8.215, 7.264, 18.493], [3.488, 5.978, 14.111], [6.642, 8.582, 13.098], [0.262, 0.856, 17.514], [10.115, 0.262, 13.121], [8.12, 4.53, 15.036], [4.691, 6.631, 12.845], [2.881, 9.795, 15.303], [7.902, 10.396, 14.819], [1.737, 0.543, 16.169]]}, "run_times": ["melt and quench of 2 cells with the learned potential PET-MAD, 64 runs (163 atoms): 2,509 to 5,820 s each on 4 vCPUs (AMD EPYC, Intel Xeon).", "r²SCAN relaxation, 128 runs (163 atoms): 96 to 949 s each on 16 vCPUs (AMD EPYC, Intel Xeon).", "HSE06 single point, 4 runs (163 atoms): 372 to 1,101 s each on 16 vCPUs (AMD EPYC, Intel Xeon)."]}